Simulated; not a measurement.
{"formula": "Ca3Ga3Sn2O12", "space_group": "Ia-3d", "property": "band gap", "method": {"name": "HSE06, without phonons or spin–orbit coupling", "program": "dft", "known_error": "In our tests HSE06 and r²SCAN disagreed on which magnets are half-metals, as on Co₂MnSi and Co₂FeSi, and we have no test of one spin's gap against measurement."}, "notes": ["HSE06 exaggerates a metal's splitting of the spins, and can make a half-metal of one that really has no such gap, or no moments.", "The calculation keeps the crystal's symmetry, so it could miss a gap that needs orbitals or charges to order, or atoms to pair.", "The remaining notes are on the crystal's structure and ground state.", "Without a U, r²SCAN can turn an insulating oxide or halide with moments into a metal.", "r²SCAN can give a metal moments that are too large, or that the real one lacks, and can choose the wrong order."], "caution": "The crystal's structure or ground state is in some doubt; see the notes after the results.", "values": {"band_gap_eV": 0.0, "gap_of_one_spin_eV": 4.97}, "structure": {"cell": {"a": 12.595}, "sites": [["Ca", "24c", 0.125, 0, 0.25], ["Ga", "24d", 0.375, 0, 0.25], ["Sn", "16a", 0, 0, 0], ["O", "96h", 0.0306, 0.0534, 0.6514]], "relaxed_in": "r²SCAN", "starting_structure": "a calculated one from the Materials Project"}, "ground_state": {"method": "r²SCAN", "program": "dft", "energy_above_hull_meV_per_atom": 16, "band_gap_eV": 0.0, "band_gap_with_spin_orbit_eV": 0.0, "magnetic_order": "ferromagnetic", "kind_of_order_is_decided_in_this_method": false}, "notes_on_the_results": {"notes": ["It is a half-metal in HSE06: the majority spin has a gap of 4.97 eV, with the Fermi level about 0.3 eV above the gap's lower edge.", "In r²SCAN it is a half-metal too.", "The remaining notes are on the crystal's structure and ground state.", "The magnetic order is undecided, since the lowest states are too close to rank with confidence.", "The ground state's Fermi level lies about 0.1 eV below a gap of about 3.7 eV, with 4 holes between them for every 80 atoms. A functional without exact exchange, or a high symmetry, can spread out a carrier that the real crystal traps."]}, "run_times": {"this_property": ["HSE06 single point with band energies (80 atoms, 2×2×2 k-mesh, bands at 1 k-point, spin-polarised): 2.6 min on 32 vCPUs (Intel Xeon)."]}}